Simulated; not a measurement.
{"title": "Selective deposition: HfCl₄ [hafnium tetrachloride] on a layer of the inhibitor SiMe₃(NMe₂) [(dimethylamino)trimethylsilane] on bare NiSi(010), in the setting Pnma, whose b is the shortest axis", "layer": {"each_molecule_binds_by": "SiMe₃(NMe₂) → SiC₅H₁₄N* + ½ H₂", "molecules_in_the_full_cell": 1, "molecules_per_nm2": 0.9, "note": "The layer is taken as given here, whether or not it would form and last at a process's temperature."}, "notation": "A star marks what is bound to the surface, and an inhibitor's group is written as its formula in square brackets.", "series": [{"series": "Selective deposition: HfCl₄ [hafnium tetrachloride] on a layer of SiMe₃(NMe₂) [(dimethylamino)trimethylsilane] on each surface", "what_changes": "the surface"}, {"series": "Selective deposition: each precursor on a layer of SiMe₃(NMe₂) [(dimethylamino)trimethylsilane] on bare NiSi(010), in the setting Pnma, whose b is the shortest axis", "what_changes": "the precursor"}, {"series": "Selective deposition: HfCl₄ [hafnium tetrachloride] on a layer of each inhibitor on bare NiSi(010), in the setting Pnma, whose b is the shortest axis", "what_changes": "the inhibitor"}], "method": {"slab": "The slab was cut from the bulk crystal, with 5 atomic layers. The lowest 2 are held at the bulk's places. Learned potentials proposed the layer's packing. For this record DFT relaxed all but the 32 held atoms of the slab's 101 (Ni₄₀Si₄₁C₅H₁₄N), in a periodic cell of 10.18 by 11.09 Å at 90° (1.13 nm²) that is 27.5 Å high.", "dft": "Plane-wave PAW DFT, with a cutoff of 510 eV (around which the plane waves fade out), a 2×2 mesh of k-points shifted from Γ by 0.5 and 0.5 of a step, Gaussian smearing of 0.2 eV and a dipole correction. Each gas is one molecule in a box, at the same cutoff. Structures were converged on r²SCAN+rVV10's own forces, to 0.05 eV/Å, or at worst 0.1, unless a doubt says otherwise, by our optimiser, in which a learned potential only chooses the next point. Each energy is then a single point with a search for lower electronic states, magnetic ones included. The values in optB88-vdW and rev-vdW-DF2 are such single points on r²SCAN+rVV10's structures, and not those methods' own minima or saddles.", "search": "The structures were proposed by the potential PET-MAD (PET-MAD-S 1.6, learned from r²SCAN without spin), with D3(BJ) added. For binding, the whole precursor was dropped on the layer from up to 32 starts, and the lowest were briefly annealed with the layer. A reaction's own start counts as bound too, unless the potential's way in to it has a hump that would hinder it. A lower start behind such a hump is noted, or listed as a reaction if it binds by over 1.8 eV. Each search's energies count from the lowest, in DFT, of a few forms of the layer alone, among them any lower one that it had itself made. These reactions were searched, unless a note says otherwise: the sort that is fastest on the clean face and up to two others, at the roomiest places that the layer leaves, and the likeliest of a few sorts of attack on the inhibitor. For each, the precursor was lowered into the layer from up to 32 starts, held with its bonds half made, and annealed. The lowest structures were climbed to saddles, or scanned along those bonds. Where the top was low, the precursor was also drawn back out by stages, to look for a higher point on its way in. DFT then converged the best path's top and its products, but didn't follow the path between them. A saddle has a negative curvature in DFT along the reacting bonds, and may have soft unstable motions besides. Where none was reached, the top is a structure that springs held, without the springs' energy, which can lie above or below the true saddle. Where the way in has a top too, the values are for the one whose free energy at 500 K is estimated to be higher, and each rate takes whichever is higher by its own method and temperature. A second learned potential also annealed some of the best structures, and its structure is used where DFT found that clearly lower. A lower pose or path, or another reaction altogether, may exist.", "states": "All of these are r²SCAN+rVV10's, unless a key names another method. An atom's number is its place in the cell, and a bonded neighbour is any atom within about 1.3 times the sum of the covalent radii, which at a saddle can be a mere contact. Energies count from the surface before the step, with any arriving gas far away. The dipole is the whole cell's, and is positive where its positive end is on top. The room above a site is the mean distance to the inhibitors' nearest heavy atom from points 1.5, 3 and 4.5 Å above it, each counted up to 6 Å. Positions are those of the precursor and the atoms that hold it, with the vacuum along +z.", "rates": "Rates are by transition-state theory, from each named method's energies on r²SCAN+rVV10's structures, with a value for each temperature. The spread is the range of the methods' logarithms. rev-vdW-DF2 and optB88-vdW are close kin, so their agreement shows little. Gases are ideal, with their translation, rigid rotation, symmetry number and spin. Vibrations from the clean face are r²SCAN+rVV10's harmonic ones for the same sort of state without the inhibitor, so they leave out any entropy that crowding takes. Estimated vibrations come from a rule of ours, which turns a gas's rigid motions into soft vibrations and is fitted to calculated ones, so their prefactors are only typical ones. On 919 calculated states, most of them outside that fit, it misses the free energy's thermal part by 12% on average (about 13-fold in a rate at 280 °C), and by far more with bulky ligands, so it's shifted to match a like calculated state where there is one. Every site is taken to cover 0.2 nm², to match the calculated one, to ignore its neighbours and to trap each molecule that strikes it while it's empty. Desorption follows from that by detailed balance. “At once” marks a constant over kT/h, about 10¹³ s⁻¹, where this theory fails and no spread is given. A reaction's rate is how fast an unreacted site is converted for good, if that were its only reaction. A product can fall back until its by-product leaves, or until a further step uses it up, which is assumed to take a second. Only the time that a site spends unreacted is counted, so a rate can exceed that step's. The rate includes the wait for a molecule, so it can't exceed the collisions, and methods that all reach that limit may still differ on the barrier. Tunnelling, other conformers and a weakly bound molecule's free gliding are left out, so the spread isn't the whole error. These are single steps on an ideal face, and not rates of growth."}, "known_errors": ["This method's transition states missed our check against measurements: r²SCAN+rVV10 put 18 of 19, mostly of small molecules on silicon and metals, lower against the gas than experiments do, and was off by 0.38 eV on average (76% of their mean size, or 3.7 decades in a rate at 250 °C), and rev-vdW-DF2 by 0.30 eV (59%). A second check judged r²SCAN+rVV10's mean errors by pass marks that we fixed beforehand. Its measurements are mostly of small molecules, and its desorptions mostly of weakly bound ones, near 200 K. The 55 free-energy barriers to desorption from metals were 22% off, mostly too high, which passes, but is no better than guessing one value for all (rev-vdW-DF2 was 30% off, mostly too low, and misses). Without Au and Ag r²SCAN+rVV10's error is 32%, which would miss. The 31 on bare oxides and graphite were 18% off, which passes (rev-vdW-DF2 was 29% off, and misses). The 20 prefactors of desorption were 1.5 decades off, mostly too high, which only just passes, but is no better than guessing one value for all. The 16 free-energy barriers to a first reaction on metals were 26% off, mostly too low, which misses (rev-vdW-DF2 was 26% off, mostly too low, and misses). The 14 free-energy barriers to a layer's decomposition on metals were 51% off, mostly too high, which misses, and is no better than guessing one value for all (rev-vdW-DF2 was 50% off, and misses). The worst was four times too high, in a perfect layer that left its fragments no free site, and 3 more layers gave no value. The 10 chances that a precursor reacts at a collision were 4.2 decades off, too high in 8, which misses, and is no better than guessing one value for all (rev-vdW-DF2 was 4.0 decades off, too high in 8, and misses). About half of those references are our estimates from the dose that saturates a face, whereas the calculation is for its best site. The 12 chances that H₂ or CH₄ reacts at a collision with a metal were 1.6 decades off, too high in 12, which passes (rev-vdW-DF2 was 1.0 decades off, too high in 10, and passes). The 43 full layers' densities were 27% off, which misses. On metals the outcome was right for 42 of 43 molecules that react on heating, and 18 of 27 that leave whole, which misses. Another 5 of its slowest cases hadn't ended. No rate was checked for a precursor of Mo, Ru or Hf, on a native oxide, or for any precursor on a layer.", "The layer is one packing in a small periodic cell, on an ideal slab, and a missing molecule repeats in every cell. A real layer has a range of gaps, and boundaries and dirt, and can spread aside to make room. A co-reactant can also change it, as by hydrolysing a silane's remaining ligands. So these numbers don't say whether a real film grows. No barrier in a layer has been checked against a measurement.", "Forty cases on layers were searched again, from another seed and with twice the effort. In r²SCAN+rVV10, 76 bound states moved by 0.06 eV on average (5% of the binding), and three were lower by 0.2 to 0.9 eV. 126 reactions' tops moved by 0.15 eV (13% of their mean distance from the gas's level): 12 were lower by 0.2 to 1.3 eV, and 14 higher by 0.2 to 1.0. So the fastest rate at 250 °C moved over a hundredfold on 17 of 75 faces. Both searches share their potentials and their rules for sites, and can miss the same path.", "Outside the rates, energies are electronic ones, extrapolated to no smearing, with no zero-point, thermal or entropy terms and no spin–orbit coupling. They hold for this slab and coverage, and the slab's size wasn't varied for this case.", "These are calculated steps on ideal slabs, and no forecast of whether or where a film grows, even where the methods agree. A rule that we built on such steps called 22 of 50 published cases of selective deposition rightly (44%), where always saying “no selectivity” gets 25.", "The NiSi(010) slab isn't in its lowest form. The values here count from the slab as it was prepared, unless they say otherwise. We didn't test whether a state has taken a lower form."], "on_the_full_layer": {"the_layer_alone": {"room_above_the_roomiest_site_Å": 4.7, "work_function_eV": 3.29, "dipole_e_Å": 1.02}, "binding": {"value": {"quantity": "adsorption energy of the whole precursor, which is negative where it binds", "eV": {"r²SCAN+rVV10": -1.75, "optB88-vdW": -1.49, "rev-vdW-DF2": -1.39}, "agreement": "The slab's 3 methods with dispersion agree on the sign, and span 0.36 eV, or 21% of r²SCAN+rVV10's value."}, "held_by": "bonding of its Hf to the face's Si and bonding of its Cl to the face's Ni", "shortest_distances_Å": {"its Cl to the face's Ni": 2.33, "its Hf to the face's Si": 2.84}, "height_of_its_Hf_above_the_undisturbed_layer's_highest_heavy_atom_Å": -2.1, "bader_charge_of_the_bound_molecule_e": -0.33}, "reactions": [{"sort": "scission of its Hf–Cl bond", "equation": "HfCl₄ → HfCl₃* + Cl*", "outcome": "DFT converged a saddle, which in the learned potential leads from the whole precursor to the products. On the way in between the inhibitors, the potential found no hump that lay above both its own top of the reaction and a level 1.1 eV under the gas.", "values": [{"quantity": "energy of the saddle, from the layer and the gas apart", "eV": {"r²SCAN+rVV10": -1.08, "optB88-vdW": -1.07, "rev-vdW-DF2": -0.92}, "agreement": "The slab's 3 methods with dispersion agree on the sign, and span 0.16 eV, or 15% of r²SCAN+rVV10's value."}, {"quantity": "barrier, from the bound precursor to the saddle", "eV": {"r²SCAN+rVV10": 0.67, "optB88-vdW": 0.41, "rev-vdW-DF2": 0.47}, "agreement": "The slab's 3 methods with dispersion span 0.26 eV, or 39% of r²SCAN+rVV10's value."}, {"quantity": "that top less the same reaction's on the clean face, each from its own reactants apart, in its own cell and at its own best site, which needn't be the same one", "eV": {"r²SCAN+rVV10": 0.66, "optB88-vdW": 0.19, "rev-vdW-DF2": 0.39}, "agreement": "The slab's 3 methods with dispersion agree on the sign, and span 0.47 eV, or 71% of r²SCAN+rVV10's value."}, {"quantity": "reaction energy with all the products on the surface, from the layer and the gas apart", "eV": {"r²SCAN+rVV10": -1.59, "optB88-vdW": -1.46, "rev-vdW-DF2": -1.29}, "agreement": "The slab's 3 methods with dispersion agree on the sign, and span 0.30 eV, or 19% of r²SCAN+rVV10's value."}], "states": [{"state": "the reaction's top", "energy_eV": -1.08, "lengths_Å": {"Hf102–Cl104": 2.79, "Hf102–Si79": 2.67, "Cl104–Si75": 2.51}, "height_of_its_Hf_above_the_undisturbed_layer's_highest_heavy_atom_Å": -2.4, "bonded_neighbours_Å": {"Si75": "Ni55 2.26, Ni69 2.27, Ni67 2.29, Ni51 2.60, Cl104 2.51, Si63 2.70, Si77 2.84, Si79 2.92", "Si79": "Ni49 2.22, Ni55 2.28, Ni72 2.28, Ni68 2.35, Si58 2.52, Si75 2.92, Si73 2.93, Hf102 2.67", "Hf102": "Cl105 2.37, Cl106 2.39, Cl103 2.49, Cl104 2.79, Si79 2.67, Si73 2.81", "Cl104": "Si75 2.51, Hf102 2.79"}, "bader_charges_e": {"Si75": 0.64, "Si79": 0.26, "Hf102": 2.11, "Cl104": -0.68}, "work_function_eV": 4.22, "dipole_e_Å": 0.45}, {"state": "the products on the surface", "energy_eV": -1.59, "lengths_Å": {"Hf102–Cl104": 4.57, "Hf102–Si79": 2.82, "Cl104–Si75": 2.14}, "height_of_its_Hf_above_the_undisturbed_layer's_highest_heavy_atom_Å": -2.4, "other_changes_among_the_surface's_own_bonds": "Si75–Si77 parted", "bonded_neighbours_Å": {"Si75": "Cl104 2.14, Ni69 2.27, Ni67 2.27, Ni55 2.29, Ni51 2.36, Si63 2.66", "Si79": "Ni49 2.28, Ni72 2.30, Ni68 2.32, Ni55 2.35, Si58 2.56, Hf102 2.82", "Hf102": "Cl105 2.33, Cl106 2.36, Cl103 2.43, Si73 2.80, Si79 2.82, Ni66 3.08", "Cl104": "Si75 2.14"}, "bader_charges_e": {"Si75": 1.01, "Si79": 0.19, "Hf102": 2.13, "Cl104": -0.78}, "work_function_eV": 4.12, "dipole_e_Å": 0.52}], "positions_Å": {"the reaction's top": "Ni72 10.07 -1.39 12.80; Si73 11.90 2.00 12.69; Si75 6.75 2.15 12.64; Si79 9.28 0.71 12.38; Hf102 10.35 0.98 14.81; Cl103 9.72 -1.41 15.16; Cl104 7.57 1.21 14.83; Cl105 10.15 3.09 15.89; Cl106 12.44 0.44 15.82"}}, {"sort": "an attack at the N that anchors the inhibitor, with a ligand going to the face's Si", "equation": "[C₅H₁₄NSi]* + HfCl₄ → Cl* + [C₅H₁₄NSi]HfCl₃*", "outcome": "DFT converged a saddle, which in the learned potential leads from the whole precursor to the products. On the way in between the inhibitors, the potential found no hump that lay above both its own top of the reaction and a level 1.1 eV under the gas.", "values": [{"quantity": "energy of the saddle, from the layer and the gas apart", "eV": {"r²SCAN+rVV10": 0.79, "optB88-vdW": 0.72, "rev-vdW-DF2": 0.89}, "agreement": "The slab's 3 methods with dispersion agree on the sign, and span 0.17 eV, or 22% of r²SCAN+rVV10's value."}, {"quantity": "barrier, from the bound precursor to the saddle", "eV": {"r²SCAN+rVV10": 2.54, "optB88-vdW": 2.21, "rev-vdW-DF2": 2.29}, "agreement": "The slab's 3 methods with dispersion span 0.33 eV, or 13% of r²SCAN+rVV10's value."}, {"quantity": "reaction energy with all the products on the surface, from the layer and the gas apart", "eV": {"r²SCAN+rVV10": 0.31, "optB88-vdW": 0.17, "rev-vdW-DF2": 0.35}, "agreement": "The slab's 3 methods with dispersion agree on the sign, and span 0.18 eV, or 58% of r²SCAN+rVV10's value."}], "states": [{"state": "the reaction's top", "energy_eV": 0.79, "lengths_Å": {"Hf102–N94": 2.88, "Hf102–Cl103": 2.47, "Cl103–Si78": 3.67, "N94–Si78": 3.72}, "height_of_its_Hf_above_the_undisturbed_layer's_highest_heavy_atom_Å": -0.2, "bonded_neighbours_Å": {"Si78": "Ni65 2.26, Ni69 2.32, Ni52 2.32, Ni54 2.33, Si59 2.42, Si61 2.86", "N94": "C93 1.45, C95 1.45, Si81 1.77", "Hf102": "Cl106 2.31, Cl105 2.32, Cl104 2.35, Cl103 2.47, H96 2.34, C95 2.64", "Cl103": "Ni65 2.42, Hf102 2.47"}, "bader_charges_e": {"Si78": 0.29, "N94": -1.49, "Hf102": 2.41, "Cl103": -0.67}, "work_function_eV": 4.6, "dipole_e_Å": 0.2}, {"state": "the products on the surface", "energy_eV": 0.31, "lengths_Å": {"Hf102–N94": 2.16, "Hf102–Cl103": 5.32, "Cl103–Si78": 4.83, "N94–Si78": 4.39}, "height_of_its_Hf_above_the_undisturbed_layer's_highest_heavy_atom_Å": 0.1, "bonded_neighbours_Å": {"Si78": "Ni65 2.23, Ni69 2.38, Ni52 2.38, Ni54 2.41, Si59 2.46", "N94": "C95 1.49, C93 1.49, Si81 1.86, Hf102 2.16", "Hf102": "N94 2.16, Cl104 2.30, Cl105 2.31, Cl106 2.31, C95 2.53", "Cl103": "Si80 2.15"}, "bader_charges_e": {"Si78": 0.17, "N94": -1.46, "Hf102": 2.37, "Cl103": -0.8}, "work_function_eV": 3.31, "dipole_e_Å": 1.01}]}], "rates": {"celsius": [150, 250, 350], "gas_pressure_Pa": 10, "log10_collisions_with_a_site_per_second": [4.2, 4.1, 4.1], "the_whole_molecule": {"vibrations": "estimated", "entropy_of_adsorption_J_per_mol_K_at_250_C_and_1_bar": -193, "desorption": {"log10_prefactor_per_second_at_250_C": 18.0, "arrhenius_activation_energy_eV_at_250_C": {"r²SCAN+rVV10": 1.69, "rev-vdW-DF2": 1.33, "optB88-vdW": 1.42}, "log10_rate_constant_per_second": {"r²SCAN+rVV10": [-2.1, 1.7, 4.3], "rev-vdW-DF2": [2.2, 5.2, 7.2], "optB88-vdW": [1.1, 4.3, 6.5], "spread": [4.3, 3.5, 2.9]}}, "log10_share_of_sites_taken_if_it_did_not_react": {"r²SCAN+rVV10": [0.0, 0.0, -0.4], "rev-vdW-DF2": [0.0, -1.1, -3.2], "optB88-vdW": [0.0, -0.4, -2.4], "spread": [0.0, 1.1, 2.8]}}, "reactions": [{"equation": "HfCl₄ → HfCl₃* + Cl*", "note": "By r²SCAN+rVV10 at 150 °C its product mostly falls back, so its rate rests on the assumed further step, and would be higher if that is quicker.", "vibrations": "from the clean face and estimated", "over_its_transition_state_from_the_bound_molecule": {"log10_prefactor_per_second_at_250_C": 13.1, "arrhenius_activation_energy_eV_at_250_C": {"r²SCAN+rVV10": 0.72, "rev-vdW-DF2": 0.52, "optB88-vdW": 0.46}, "log10_rate_constant_per_second": {"r²SCAN+rVV10": [4.6, 6.2, 7.3], "rev-vdW-DF2": [7.0, 8.1, 8.9], "optB88-vdW": [7.7, 8.7, 9.4], "spread": [3.1, 2.5, 2.1]}}, "log10_reverse_rate_constant_per_second": {"r²SCAN+rVV10": [6.1, 7.2, 8.0], "rev-vdW-DF2": [7.7, 8.6, 9.1], "optB88-vdW": [7.6, 8.5, 9.0], "spread": [1.6, 1.4, 1.1]}, "log10_rate_of_first_reaching_its_product_per_site_per_second": {"r²SCAN+rVV10": [4.0, 4.1, 4.1], "rev-vdW-DF2": [4.2, 4.1, 4.1], "optB88-vdW": [4.2, 4.1, 4.1], "spread": [0.2, 0.0, 0.0]}, "log10_rate_per_site_per_second_if_it_were_the_only_reaction": {"r²SCAN+rVV10": [-1.5, -1.1, -1.2], "rev-vdW-DF2": [-0.8, -1.6, -3.4], "optB88-vdW": [0.1, -0.2, -2.1], "spread": [1.6, 1.4, 2.2]}}, {"equation": "[C₅H₁₄NSi]* + HfCl₄ → Cl* + [C₅H₁₄NSi]HfCl₃*, where the inhibitor's group is in square brackets", "note": "By r²SCAN+rVV10 at 150 °C its product mostly falls back, so its rate rests on the assumed further step, and would be higher if that is quicker.", "vibrations": "estimated", "over_its_transition_state_from_the_bound_molecule": {"log10_prefactor_per_second_at_250_C": 13.1, "log10_rate_constant_per_second": {"r²SCAN+rVV10": [-17.7, -11.8, -7.8], "rev-vdW-DF2": [-14.6, -9.3, -5.7], "optB88-vdW": [-13.7, -8.6, -5.1], "spread": [4.0, 3.2, 2.7]}}, "log10_rate_per_site_per_second_if_it_were_the_only_reaction": {"r²SCAN+rVV10": [-24.2, -19.4, -16.6], "rev-vdW-DF2": [-20.3, -17.4, -16.6], "optB88-vdW": [-19.3, -15.9, -15.2], "spread": [4.9, 3.5, 1.4]}}]}}, "notes_on_the_results": {"doubts": ["This five-layer slab takes a (1×2) distortion of up to 0.5 Å, which is calculated and not a measured one, and an adsorbate can change it."]}, "run_times": ["annealing of the layer with the learned potential PET-MAD and D3(BJ) (101 atoms): 206 s on 16 vCPUs (AMD EPYC).", "search for the precursor's poses on the layer with the learned potential PET-MAD and D3(BJ) (106 atoms): 401 s on 16 vCPUs (AMD EPYC).", "search for the precursor's reaction in the layer with the learned potential PET-MAD and D3(BJ), 2 runs (106 atoms): 1,895 to 2,283 s each on 16 vCPUs (AMD EPYC).", "r²SCAN+rVV10 relaxation of a molecule in the DFT code, with the learned potential PET-MAD choosing the steps (5 atoms): 25 s on 8 vCPUs (AMD EPYC).", "r²SCAN+rVV10 single point of a molecule in the DFT code, with a search for lower electronic states (5 atoms): 30 s on 8 vCPUs (AMD EPYC).", "r²SCAN+rVV10 relaxation, with the learned potential PET-MAD choosing the steps, 7 runs (101 to 106 atoms): 54 to 267 s each on 16 vCPUs (AMD EPYC, Intel Xeon).", "anneals by molecular dynamics, and relaxations with a learned potential, and not DFT, 5 runs (106 atoms): 56 to 147 s each on one shared H100.", "r²SCAN+rVV10 single point, with a search for lower electronic states, 6 runs (101 to 106 atoms): 434 to 1,680 s each on 16 vCPUs (AMD EPYC, Intel Xeon).", "r²SCAN+rVV10 search for a saddle in the DFT code, with the learned potential PET-MAD choosing the steps, 3 runs (106 atoms): 209 to 2,081 s each on 16 vCPUs (AMD EPYC, Intel Xeon).", "rev-vdW-DF2 single point, with a search for lower electronic states, 6 runs (101 to 106 atoms): 219 to 750 s each on 16 vCPUs (AMD EPYC, Intel Xeon).", "optB88-vdW single point, with a search for lower electronic states, 6 runs (101 to 106 atoms): 246 to 851 s each on 16 vCPUs (AMD EPYC, Intel Xeon).", "rev-vdW-DF2 single point of a molecule in the DFT code, with a search for lower electronic states (5 atoms): 24 s on 8 vCPUs (AMD EPYC).", "optB88-vdW single point of a molecule in the DFT code, with a search for lower electronic states (5 atoms): 24 s on 8 vCPUs (AMD EPYC)."]}